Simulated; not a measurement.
{"formula": "HgZnS2", "space_group": "P-4m2", "property": "electric field gradients and quadrupole couplings", "method": {"name": "r²SCAN", "program": "dft", "known_error": "These runs use's own PAW data, which differ from the ground state's."}, "notes": ["The gradients are for atoms at rest. Vzz is the tensor's principal value of largest size. A coupling is the size of eQVzz/h, for the isotope's tabulated quadrupole moment Q (Stone, IAEA, INDC(NDS)-0833, 2021).", "Spin–orbit coupling is left out, which can move the gradients at and beside Hg. In our tests it moved some heavy elements' by next to nothing, and Bi's in Bi₂Se₃ by over half.", "We haven't compared a gradient at Hg with measurement, so the known error doesn't cover it."], "caution": "The crystal's structure or ground state is in some doubt; see the notes after the results.", "values": {"sites": {"Hg": {"Vzz_1e21_V_per_m2": -9.23, "asymmetry": 0.0, "Vzz_axis": "along c", "isotope": "201Hg", "quadrupole_coupling_size_MHz": 86.3, "highest_NQR_line_MHz": 43.2}, "Zn": {"Vzz_1e21_V_per_m2": 1.76, "asymmetry": 0.0, "isotope": "67Zn", "quadrupole_coupling_size_MHz": 5.2, "highest_NQR_line_MHz": 1.56}, "S": {"Vzz_1e21_V_per_m2": -1.2, "asymmetry": 0.57, "isotope": "33S", "quadrupole_coupling_size_MHz": 2.01, "highest_NQR_line_MHz": 1.06}}}, "structure": {"cell": {"a": 3.962, "c": 5.75}, "sites": [["Hg", "1a", 0, 0, 0], ["Zn", "1c", 0.5, 0.5, 0.5], ["S", "2g", 0, 0.5, 0.2797]], "relaxed_in": "r²SCAN", "starting_structure": "a calculated one from the Open Quantum Materials Database"}, "ground_state": {"method": "r²SCAN", "program": "dft", "energy_above_hull_meV_per_atom": 34, "magnetic_order": "none"}, "notes_on_the_results": {"notes": ["The remaining notes are on the crystal's structure and ground state.", "Learned potentials relaxed some other structures of this formula and put them higher, and DFT didn't calculate them, so one may still be lower.", "Without spin–orbit coupling, a narrow gap in r²SCAN of a compound of Sb, Te, Hg or Tl can be too wide as well as too narrow."]}, "run_times": {"this_property": ["r²SCAN single point with electric field gradients (4 atoms, 392 k-points): 7 s on 4 vCPUs (Intel Xeon)."]}}